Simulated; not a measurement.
{"formula": "ScGa7N8", "space_group": "Cm", "property": "electric field gradients and quadrupole couplings", "method": {"name": "r²SCAN", "program": "dft", "known_error": "In our tests on 74 crystals, 83 quadrupole couplings of various elements lay typically 10% from the measured ones, and within 25% four times in five, though small ones can be far off."}, "notes": ["The gradients are for atoms at rest. Vzz is the tensor's principal value of largest size. A coupling is the size of eQVzz/h, for the isotope's tabulated quadrupole moment Q (Stone, IAEA, INDC(NDS)-0833, 2021). A site's number counts its element's sites in the structure's order.", "The remaining notes are on the crystal's structure and ground state.", "The gap in r²SCAN is typically 20 to 30% too narrow, by our tests."], "caution": "Some of these results are doubtful; see the notes after them.", "values": {"sites": {"Sc": {"Vzz_1e21_V_per_m2": 0.8, "asymmetry": 0.33, "isotope": "45Sc", "quadrupole_coupling_size_MHz": 4.25, "highest_NQR_line_MHz": 0.902}, "Ga1": {"Vzz_1e21_V_per_m2": -0.72, "asymmetry": 0.82, "Vzz_axis": "at 57° to its shortest bond (to N)", "isotope": "69Ga", "quadrupole_coupling_size_MHz": 2.98, "highest_NQR_line_MHz": 1.65}, "Ga2": {"Vzz_1e21_V_per_m2": 2.37, "asymmetry": 0.31, "Vzz_axis": "at 84° to its shortest bond (to N)", "isotope": "69Ga", "quadrupole_coupling_size_MHz": 9.8, "highest_NQR_line_MHz": 4.98}, "Ga3": {"Vzz_1e21_V_per_m2": -0.6, "asymmetry": 0.77, "Vzz_axis": "along b", "isotope": "69Ga", "quadrupole_coupling_size_MHz": 2.5, "highest_NQR_line_MHz": 1.37}, "Ga4": {"Vzz_1e21_V_per_m2": 1.83, "asymmetry": 0.62, "Vzz_axis": "at 89° to its shortest bond (to N)", "isotope": "69Ga", "quadrupole_coupling_size_MHz": 7.55, "highest_NQR_line_MHz": 4.01}, "Ga5": {"Vzz_1e21_V_per_m2": -0.89, "asymmetry": 1.0, "isotope": "69Ga", "quadrupole_coupling_size_MHz": 3.67, "highest_NQR_line_MHz": 2.12}, "N1": {"Vzz_1e21_V_per_m2": -4.46, "asymmetry": 0.02, "isotope": "14N", "quadrupole_coupling_size_MHz": 2.21, "highest_NQR_line_MHz": 1.67}, "N2": {"Vzz_1e21_V_per_m2": -0.42, "asymmetry": 0.3, "isotope": "14N", "quadrupole_coupling_size_MHz": 0.209, "highest_NQR_line_MHz": 0.173}, "N3": {"Vzz_1e21_V_per_m2": 0.2, "asymmetry": 0.41, "isotope": "14N", "quadrupole_coupling_size_MHz": 0.101, "highest_NQR_line_MHz": 0.086}, "N4": {"Vzz_1e21_V_per_m2": -4.62, "asymmetry": 0.03, "isotope": "14N", "quadrupole_coupling_size_MHz": 2.28, "highest_NQR_line_MHz": 1.73}, "N5": {"Vzz_1e21_V_per_m2": -4.58, "asymmetry": 0.09, "isotope": "14N", "quadrupole_coupling_size_MHz": 2.26, "highest_NQR_line_MHz": 1.75}, "N6": {"Vzz_1e21_V_per_m2": -0.27, "asymmetry": 0.62, "isotope": "14N", "quadrupole_coupling_size_MHz": 0.133, "highest_NQR_line_MHz": 0.121}}}, "structure": {"cell": {"a": 10.434, "b": 6.445, "c": 7.64, "beta": 133}, "sites": [["Sc", "2a", 0, 0, 0], ["Ga", "2a", 0.0884, 0, 0.6671], ["Ga", "2a", 0.504, 0, 0.0043], ["Ga", "2a", 0.5812, 0, 0.6645], ["Ga", "4b", 0.2518, 0.2526, 0.5012], ["Ga", "4b", 0.338, 0.248, 0.1709], ["N", "2a", 0.1984, 0, 0.9997], ["N", "2a", 0.2771, 0, 0.6679], ["N", "2a", 0.6937, 0, 0.0023], ["N", "2a", 0.7623, 0, 0.6538], ["N", "4b", 0.027, 0.2599, 0.1763], ["N", "4b", 0.4406, 0.2518, 0.5021]], "relaxed_in": "r²SCAN", "starting_structure": "an ordered model of a disordered alloy, made by putting other elements into a structure from the Materials Project or the Crystallography Open Database and relaxing it with the learned potential PET-OMat"}, "ground_state": {"method": "r²SCAN", "program": "dft", "energy_above_hull_meV_per_atom": 71, "magnetic_order": "none"}, "notes_on_the_results": {"notes": ["By Löwdin's projections, Ga2's p orbital along the axis of Vzz holds 0.46 electrons, and the two across it 0.49 each on average; Ga4's p orbital along the axis of Vzz holds 0.47 electrons, and the two across it 0.49 each on average; Ga5's p orbital along the axis of Vzz holds 0.48 electrons, and the two across it 0.48 each on average. These counts move charge from anions to cations, so they compare only between sites with like neighbours, and to about 0.03 electron. In our tests an imbalance of under 0.2 electron followed the gradient poorly.", "Where the asymmetry is near 1, Vzz's sign and axis say little."]}, "run_times": {"this_property": ["r²SCAN single point with electric field gradients (16 atoms, 192 k-points): 23 s on 4 vCPUs (AMD EPYC).", "r²SCAN single point (16 atoms, 192 k-points): 33 s on 4 vCPUs (AMD EPYC).", "Together these used 3.7 vCPU-minutes."]}}